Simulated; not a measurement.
{"formula": "Ti8MoSb2", "space_group": "Immm", "property": "plasma frequency and Fermi velocity", "method": {"name": "r²SCAN", "program": "The DFT code and BoltzTraP2 26.3.1", "known_error": "In our tests on 28 metals, its plasma frequencies missed the measured ones by 13% in the median and were mostly too high, most of all in the magnets Fe and FeSn, at 1.7 and 2.6 times the measured."}, "notes": ["BoltzTraP2 interpolated the bands from 1178 irreducible k-points. The sums over the Fermi surface are at 300 K, without spin–orbit coupling. The plasma frequency is Drude's, unscreened. All electrons are taken to have one mean free path λ, which isn't calculated. Correlations that make electrons heavier are left out.", "These are the figures of the magnetic order that is given, and can change much with that order."], "caution": "The crystal's structure or ground state is in some doubt; see the notes after the results.", "structure": {"cell": {"a": 4.682, "b": 6.253, "c": 13.443}, "sites": [["Ti", "4g", 0, 0.251, 0], ["Ti", "4i", 0, 0, 0.1707], ["Ti", "8l", 0, 0.2414, 0.3608], ["Mo", "2b", 0, 0.5, 0.5], ["Sb", "4j", 0.5, 0, 0.3166]], "relaxed_in": "r²SCAN", "starting_structure": "a calculated one from the Alexandria database"}, "values": {"plasma_frequency_eV": 1.7, "rms_fermi_velocity_1e5_m_per_s": 1.81, "resistivity_times_mean_free_path_1e-16_ohm_m2": 34.1, "lowest_plasma_frequency_eV": 1.16, "highest_plasma_frequency_eV": 1.91, "resistivity_times_mean_free_path_along_best_axis_1e-16_ohm_m2": 27.7, "resistivity_times_mean_free_path_along_worst_axis_1e-16_ohm_m2": 60.6}, "ground_state": {"method": "r²SCAN", "program": "dft", "energy_above_hull_meV_per_atom": 77, "magnetic_order": "antiferromagnetic"}, "notes_on_the_results": {"notes": ["The plasma frequency is 1.91 eV along a, 1.91 along b and 1.16 along c, with a root mean square of 1.70. On their own k-mesh, these sums have 0.60 states per eV and atom at the Fermi level.", "The resistivity times λ is 27.7 × 10⁻¹⁶ Ω m² along a, 28.3 along b and 60.6 along c, with a harmonic mean of 34.1.", "The remaining notes are on the crystal's structure and ground state.", "Only some starts reach its moments, and DFT often gives such a metal moments that the real one lacks, so this one's may not be real."]}, "run_times": {"this_property": ["r²SCAN single point with band energies, 8 runs (11 atoms, 480 k-points, spin-polarised): from 39 s (bands at 77 k-points) to 1.8 min (bands at 320 k-points) on 16 vCPUs (AMD EPYC), summing to 9.7 min.", "BoltzTraP2, band interpolation and Boltzmann transport, 4 runs (11 atoms, 16 bands): from 4 s (77 irreducible k-points) to 10 s (1,178 irreducible k-points) on 4 vCPUs (Intel Xeon), summing to 24 s.", "Together these used 2.6 vCPU-hours."]}}